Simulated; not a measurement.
{"formula": "Sc2Mn2Ni15", "space_group": "R-3m", "property": "relaxed structure and formation energy", "method": {"name": "r²SCAN", "program": "dft", "known_error": "On magnetic metals in our tests, it missed measured formation enthalpies by 0.08 eV per atom and volumes by 2% on average. Its competing phases and elements may have used any of our builds. Put on one zero, their energies agreed within 0.13 meV per atom in nine of ten, but about one magnetic run in fifty ended in another state."}, "notes": ["A learned potential took the relaxation's first steps, and DFT finished it. No distortion of lower symmetry was looked for, except any that an order of spins or orbitals brings, so the crystal may be unstable against one.", "The hull is built from a list of measured and predicted phases of these elements, in the same method. Most of those were relaxed by a learned potential and then loosely by DFT, which in a few left the potential's cell as it was.", "In our tests the cohesive energies of 22 transition metals missed by 0.4 eV per atom on average, and a compound carries its elements' errors in proportion.", "The states at the Fermi level are averaged over about 0.1 eV.", "A label such as Ni1 counts that element's sites, in the structure's order.", "The formation energy is relative to hcp Sc (ferromagnetic in r²SCAN, unlike the real metal; the moments lower that metal by about 40 meV per Sc atom), antiferromagnetic δ-Mn (lower in r²SCAN than its usual form) and ferromagnetic fcc Ni.", "Our list of phases has no other structure of this formula, so none was compared.", "r²SCAN can give a metal moments that are too large, or that the real one lacks, and can choose the wrong order."], "values": {"formation_energy_eV_per_atom": -0.196, "energy_above_hull_meV_per_atom": 63, "cohesive_energy_eV_per_atom": 4.63, "band_gap_eV": 0.0, "states_at_fermi_level_per_eV_per_atom": 0.87, "unenhanced_sommerfeld_coefficient_mJ_per_K2_per_mol_of_atoms": 2.06, "density_g_per_cm3": 7.8, "volume_Å3_per_atom": 12.1, "magnetic_order": "ferromagnetic", "kind_of_order_is_decided_in_this_method": true, "net_moment_μB_per_formula_unit": 14.82, "dimensions_of_bonding": 3, "is_polar": false, "nearest_neighbours_Å": {"Ni–Ni": 2.34, "Mn–Ni": 2.47, "Sc–Ni": 2.85}, "neighbours": {"Sc": "18 Ni at 2.85 to 3.21 Å, 1 Mn at 2.94 Å and 1 Sc at 3.63 Å", "Mn": "12 Ni (3 at 2.47, 3 at 2.54 and 6 at 2.77 Å), 1 Mn at 2.50 Å and 1 Sc at 2.94 Å", "Ni1": "8 Ni (4 at 2.36 and 4 at 2.37 Å), 2 Mn at 2.47 Å and 2 Sc at 3.21 Å [icosahedron]", "Ni2": "8 Ni at 2.36 to 2.49 Å, 2 Mn at 2.77 Å and 2 Sc at 2.85 Å", "Ni3": "8 Ni at 2.34 to 2.49 Å, 1 Mn at 2.54 Å and 3 Sc (1 at 2.86, 1 at 3.03 and 1 at 3.14 Å) [distorted icosahedron]"}, "lowest_mixture_of_other_formulas": [{"formula": "ScNi4", "space_group": "C2/m", "share_of_atoms": 0.526, "formation_energy_eV_per_atom": -0.329, "structure_is_by_analogy": true}, {"formula": "MnNi3", "space_group": "Pm-3m", "share_of_atoms": 0.421, "formation_energy_eV_per_atom": -0.203, "structure_is_from": "the Materials Project"}, {"formula": "Ni", "share_of_atoms": 0.053}], "energy_above_that_mixture_meV_per_atom": 63}, "structure": {"cell": {"a": 8.139, "c": 12.019}, "sites": [["Sc", "6c", 0, 0, 0.3492], ["Mn", "6c", 0, 0, 0.1042], ["Ni", "9d", 0.5, 0, 0.5], ["Ni", "18f", 0.304, 0, 0], ["Ni", "18h", 0.1647, 0.8353, 0.4883]], "relaxed_in": "r²SCAN", "before_relaxation": {"source": "a calculated one from the Alexandria database", "space_group": "R-3m", "cell": {"a": 8.199, "c": 12.135}, "sites": [["Sc", "6c", 0, 0, 0.3462], ["Mn", "6c", 0, 0, 0.1029], ["Ni", "9d", 0.5, 0, 0.5], ["Ni", "18f", 0.3036, 0, 0], ["Ni", "18h", 0.165, 0.835, 0.488]]}}, "run_times": {"relaxation_and_ground_state": ["The learned potential PET-OMat, first guess at the structure, which DFT may not use (19 atoms): 9 s on 4 vCPUs (Intel Xeon).", "r²SCAN single point (19 atoms, 50 k-points, spin-polarised): 38 s on 4 vCPUs (Intel Xeon).", "r²SCAN single point, 12 runs (spin-polarised): from 17 s (19 atoms, 200 k-points, light settings) to 4.6 min (76 atoms, 64 k-points, light settings) on 16 vCPUs, summing to 20 min.", "r²SCAN relaxation, 3 runs (spin-polarised, 6 steps): from 46 s (19 atoms, 175 k-points) to 5.0 min (38 atoms, 90 k-points) on 16 vCPUs (Intel Xeon), summing to 9.6 min.", "r²SCAN single point, 2 runs (spin-polarised, light settings): 68 s (19 atoms, 200 k-points) and 82 s (38 atoms, 100 k-points) on 16 vCPUs (Intel Xeon).", "r²SCAN single point with band energies (19 atoms, 400 k-points, bands at 110 k-points, spin-polarised): 90 s on 16 vCPUs (Intel Xeon).", "Together these used 8.9 vCPU-hours."]}}